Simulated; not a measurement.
{"subject": "A step of wet etching: the Si–Si bond of Si(SiH₃)₂F–SiH₃, attacked in water by peracetic acid, as an oxidant, with 3 further water molecules", "context": "The cluster is a free molecule that stands for one site of silicon, with no lattice to hold it. The etchant is met in mixtures of HF, H₂O₂ and acetic acid. Clusters and etchants are crossed systematically, so this needn't be a workable etch, and one step's rate isn't a film's etch rate.", "cluster_smiles": "F[Si:1]([SiH3])([SiH3])[SiH3:2]", "etchant_smiles": "[OH:3][O:4]C(C)=O", "numbered_atoms": "1 is the centre, 2 leaves it, and 3 or an atom like it attacks, and parts from 4. Protons on N, O, S and halogens are free to move, so the names are of the starting forms.", "total_charge": 0, "method": {"search": "A learned potential (OrbMol-v2), with a correction for the solvent that we fitted to DFT, searched at random for the complexes, intermediates and saddles, with protons passing directly or by way of the other molecules. It kept only paths on which the named etchant breaks the named bond, though a water may bind the centre too, and which leave the cluster's other bonds whole. So an attack by another of the molecules, on another bond or on a capping group may be faster. Most of that search ran on a quicker network that we taught to copy the potential, which then refined the lowest. All structures are closed shells, so no path by way of radicals, or of the solid's own electrons and holes, was searched.", "structures_and_vibrations": "B3LYP-D4 in PySCF, in a C-PCM continuum of water with SMD's radii (but at least 2 Å for metals), then converged the lowest candidates, followed each saddle downhill to both its ends by relaxations in short steps, and gave the vibrations, by differences of its forces. Its basis is def2-SVP on H to F, and def2-TZVP on heavier atoms without the main groups' f functions, with diffuse functions on N, chalcogens and halogens. Every structure, vibration and energy here is from DFT or beyond. ", "energies": "Final energies are single points by PySCF, in the def2-TZVPD basis with density fitting, in SMD's continuum of water at 25 °C, with SMD18's radii for Br and I and at least 2 Å for each metal. Elements past Kr have def2's scalar-relativistic core potentials, and there is no other relativity, no spin–orbit coupling and no counterpoise correction. The second continuum is C-PCM, with 1.2 times the van der Waals radii (1.32 Å for H, and at least 2.4 Å for metals) and no surface tensions. The values in a vacuum are on the same structures. There most ions with two or more negative charges don't bind their last electrons, which only the basis holds in. CCSD(T) is a composite estimate of its basis limit in a vacuum, with ωB97M-V's solvation energy added: Hartree–Fock in quadruple zeta, MP2's correlation extrapolated from triple and quadruple zeta (both by PySCF), and Psi4's DLPNO-CCSD(T) less its local MP2 in triple zeta, with its normal cut-offs, but for a tight one on pairs and looser ones on triples. The bases are jun-cc-pV(n+d)Z for H, B to F and Al to Cl, cc-pwCVnZ for the d block, and aug-cc-pwCVnZ less its highest diffuse shell for the heavier p block, with core potentials from Cu on. The d block's outer cores and the heavier p block's d shells are correlated, and other cores are frozen. On 14 small reactions of ours, the local approximation was 0.014 eV (0.6% of their mean size) from canonical CCSD(T) on average, and at most 0.04 eV (3%), and bound every complex a little too weakly.", "charges_and_bond_orders": "Charges, Wiberg's bond orders (both in intrinsic atomic orbitals) and frontier levels are ωB97M-V's in SMD. Atoms are numbered by their lines in that point's own structure, and angles are in degrees.", "free_energies": "A free energy adds to each method's energy the zero-point and thermal terms of a rigid rotor and harmonic oscillator, with Grimme's free-rotor entropy for soft modes, at 1 mol/L. Each state is the lowest arrangement that was found for it, with no symmetry number or entropy of conformers, so values are for one bond. Changes of conformer and of hydrogen bonds, the moves of protons away from an intermediate's centre or within the reactants' and products' complexes, and a metal's uptake of water are all taken to be fast.", "barriers_and_rates": "The barrier is the largest rise in free energy along the path, from the separate reactants, their complex, or any intermediate that is reached before that rise's top. B3LYP-D4, with estimated thermal terms, judges which minima off the path are so reached. But where such a minimum seemed deep enough to raise the barrier, and its way in lay within about 30 kJ/mol of that top, ωB97M-V at 25 °C settles it for all methods. Every method's barrier is along the path that is lowest by ωB97M-V, which needn't be its own lowest. Rates are Eyring's, with no tunnelling or recrossing. The continuum is that of pure water at 25 °C at every temperature, which is a rough stand-in for a hot or concentrated bath, and its own entropy is counted in the energy. Bringing molecules together costs a gas's entropy here, so a barrier from the separate reactants probably grows too fast with temperature, by roughly 15 kJ/mol in 100 K, and these rates give no reliable activation energy."}, "known_errors": "These calculations missed their check against measurements, in every method. On 31 measured rates of molecules in water, ωB97M-V's barriers are 13 kJ/mol (17%) off on average, which is over a hundredfold in rate. It orders 49 of 53 clearly different pairs of molecules' rates rightly, but its differences are about as far off as the measured ones are large. Against 19 etch rates of Si, Ge and their compounds, each taken as one site's barrier, it's 27 kJ/mol (30%) off, and orders only 16 of 21 clear pairs rightly, so it doesn't predict selectivities. Its 22 activation energies are 30 kJ/mol (51%) too low on average. No molecule tested an oxidation, fluoride's attack on Si, or any bond of Si or Ge but Si–O, and nothing tested HfO₂, ZrO₂, a low-k film or any III–V compound but AlN. For Si–Si and Si–H bonds, ωB97M-V's barriers are 4 kJ/mol (5%) off on average against five etch rates of silicon, in baths with no oxidant. In our oxidations by peroxides, ωB97M-V is on average 14 kJ/mol (about 12% of the barrier) above CCSD(T) at 100 highest saddles whose O–O is over 1.7 Å, by up to 49, but on average level with it at 292 shorter ones. So a barrier with a long O–O is probably too high, and its choice between two mechanisms with unlike O–O lengths is unreliable. The products' complex is the lowest oxidised form that was found, which may lie further steps beyond the last saddle. In our own tests, three new searches in place of the one, with an earlier and less thorough way of following them up, moved 102 barriers by 4 kJ/mol (6%) on average, 13 of them by over 10, and by at most 26. Converging and vibrating the structures again in a triple-zeta basis on every atom moved 21 smaller cases' barriers by 1.2 kJ/mol (1.4%) on average, and by at most 4. The forces leave out the grid's response. Adding it, on a finer grid, moved 34 structures' free energies by 0.3 kJ/mol on average (0.4% of a typical barrier), and by at most 3.", "separate_reactants": {"about": "The zero of every level is the cluster alone at 1 mol/L, and the etchant together with its waters at 1 mol/L, each in the continuum.", "cluster": {"centre": "Si2", "centre's_charge": 0.55, "centre's_neighbours": [{"atoms": "Si2–Si5", "group": "SiH₃, which leaves", "length_ang": 2.353, "bond_order": 0.97, "charge": 0.38}, {"atoms": "Si2–F1", "group": "F", "length_ang": 1.655, "bond_order": 0.59, "charge": -0.59, "hydrogen_bonds_accepted": 0, "angle_from_the_leaving_atom": 108}, {"atoms": "Si2–Si3", "group": "SiH₃", "length_ang": 2.353, "bond_order": 0.97, "charge": 0.38, "angle_from_the_leaving_atom": 111}, {"atoms": "Si2–Si4", "group": "SiH₃", "length_ang": 2.353, "bond_order": 0.97, "charge": 0.38, "angle_from_the_leaving_atom": 111}], "highest_filled_eV": -9.659, "lowest_empty_eV": 0.557}, "etchant_with_its_waters": {"molecules": "C₂H₄O₃ + 3 H₂O", "highest_filled_eV": -11.032}}, "mechanism": "oxidation in several steps", "lowest_path_found": [{"point": "the reactants' complex", "molecules": "Si₄H₉F + C₂H₄O₃ + 3 H₂O", "free_energy_at_25_C_kJ_per_mol": {"ωB97M-V": 22.5, "PBE0-D3(BJ)": 28.0, "r²SCAN-D4": 25.9, "LC-ωPBE-D3(BJ)": 24.5, "ωB97M-V in C-PCM": 28.8}, "energy_without_thermal_terms_by_ωB97M-V_kJ_per_mol": -35.8, "centre": "Si2", "centre's_charge": 0.54, "centre's_neighbours": [{"atoms": "Si2–Si5", "group": "SiH₃, which leaves", "length_ang": 2.357, "bond_order": 0.96, "charge": 0.38}, {"atoms": "Si2–F1", "group": "F", "length_ang": 1.669, "bond_order": 0.56, "charge": -0.61, "hydrogen_bonds_accepted": 0, "angle_from_the_leaving_atom": 105}, {"atoms": "Si2–Si3", "group": "SiH₃", "length_ang": 2.359, "bond_order": 0.97, "charge": 0.38, "angle_from_the_leaving_atom": 113}, {"atoms": "Si2–Si4", "group": "SiH₃", "length_ang": 2.354, "bond_order": 0.97, "charge": 0.39, "angle_from_the_leaving_atom": 114}]}, {"point": "saddle 1", "what": "Between the two ends of its descents, Si2–O6 forms, H23 moves from O6 to O12 and H30 moves from O12 to O13.", "unstable_mode_per_cm": "511i", "that_mode_mostly_changes": ["O12–H30", "O13–H30"], "free_energy_at_25_C_kJ_per_mol": {"ωB97M-V": 43.7, "PBE0-D3(BJ)": 44.1, "r²SCAN-D4": 35.1, "LC-ωPBE-D3(BJ)": 43.8, "ωB97M-V in C-PCM": 58.3}, "energy_without_thermal_terms_by_ωB97M-V_kJ_per_mol": -11.6, "note": "By ωB97M-V, with the thermal terms, it lies under a neighbouring minimum, and so is no barrier from that side.", "centre": "Si2", "centre's_charge": 0.58, "centre's_neighbours": [{"atoms": "Si2–Si5", "group": "SiH₃, which leaves", "length_ang": 2.363, "bond_order": 0.93, "charge": 0.36}, {"atoms": "Si2–F1", "group": "F", "length_ang": 1.769, "bond_order": 0.42, "charge": -0.67, "hydrogen_bonds_accepted": 0, "angle_from_the_leaving_atom": 94}, {"atoms": "Si2–Si3", "group": "SiH₃", "length_ang": 2.354, "bond_order": 0.95, "charge": 0.36, "angle_from_the_leaving_atom": 119}, {"atoms": "Si2–Si4", "group": "SiH₃", "length_ang": 2.352, "bond_order": 0.95, "charge": 0.36, "angle_from_the_leaving_atom": 121}, {"atoms": "Si2–O6", "group": "O(O)", "length_ang": 1.983, "bond_order": 0.36, "charge": -0.51, "hydrogen_bonds_accepted": 1, "angle_from_the_leaving_atom": 82}], "other_changing_bonds": [{"atoms": "O6–H23", "length_ang": 1.573, "bond_order": 0.16}, {"atoms": "O12–H30", "length_ang": 1.211, "bond_order": 0.41}, {"atoms": "O13–H30", "length_ang": 1.206, "bond_order": 0.42}]}, {"point": "intermediate 1", "what": "an adduct", "molecules": "Si₄C₂H₁₂O₃F⁻ + H₃O⁺ + 2 H₂O", "free_energy_at_25_C_kJ_per_mol": {"ωB97M-V": 45.3, "PBE0-D3(BJ)": 47.0, "r²SCAN-D4": 38.3, "LC-ωPBE-D3(BJ)": 46.8, "ωB97M-V in C-PCM": 60.4}, "energy_without_thermal_terms_by_ωB97M-V_kJ_per_mol": -13.9, "centre": "Si2", "centre's_charge": 0.59, "centre's_neighbours": [{"atoms": "Si2–Si5", "group": "SiH₃, which leaves", "length_ang": 2.364, "bond_order": 0.93, "charge": 0.36}, {"atoms": "Si2–F1", "group": "F", "length_ang": 1.775, "bond_order": 0.41, "charge": -0.67, "hydrogen_bonds_accepted": 0, "angle_from_the_leaving_atom": 94}, {"atoms": "Si2–Si3", "group": "SiH₃", "length_ang": 2.353, "bond_order": 0.95, "charge": 0.36, "angle_from_the_leaving_atom": 121}, {"atoms": "Si2–Si4", "group": "SiH₃", "length_ang": 2.354, "bond_order": 0.95, "charge": 0.36, "angle_from_the_leaving_atom": 119}, {"atoms": "Si2–O6", "group": "O(O)", "length_ang": 1.958, "bond_order": 0.38, "charge": -0.52, "hydrogen_bonds_accepted": 1, "angle_from_the_leaving_atom": 82}]}, {"point": "saddle 2", "what": "Between the two ends of its descents, Si5–O6 forms, Si2–Si5 breaks, O6–O7 breaks, H23 moves from O13 to O7 and H31 moves from O12 to O13.", "unstable_mode_per_cm": "497i", "that_mode_mostly_changes": ["O6–O7", "Si5–O6"], "free_energy_at_25_C_kJ_per_mol": {"ωB97M-V": 79.2, "PBE0-D3(BJ)": 68.9, "r²SCAN-D4": 36.2, "LC-ωPBE-D3(BJ)": 97.7, "ωB97M-V in C-PCM": 94.8}, "energy_without_thermal_terms_by_ωB97M-V_kJ_per_mol": 24.6, "centre": "Si2", "centre's_charge": 0.71, "centre's_neighbours": [{"atoms": "Si2–Si5", "group": "SiH₃, which leaves", "length_ang": 2.451, "bond_order": 0.72, "charge": 0.4}, {"atoms": "Si2–F1", "group": "F", "length_ang": 1.748, "bond_order": 0.43, "charge": -0.66, "hydrogen_bonds_accepted": 0, "angle_from_the_leaving_atom": 90}, {"atoms": "Si2–Si3", "group": "SiH₃", "length_ang": 2.355, "bond_order": 0.94, "charge": 0.35, "angle_from_the_leaving_atom": 116}, {"atoms": "Si2–Si4", "group": "SiH₃", "length_ang": 2.354, "bond_order": 0.94, "charge": 0.34, "angle_from_the_leaving_atom": 124}, {"atoms": "Si2–O6", "group": "O(O)", "length_ang": 1.802, "bond_order": 0.53, "charge": -0.55, "hydrogen_bonds_accepted": 1, "angle_from_the_leaving_atom": 69}], "other_changing_bonds": [{"atoms": "Si5–O6", "length_ang": 2.459, "bond_order": 0.18}, {"atoms": "O6–O7", "length_ang": 1.654, "bond_order": 0.7}, {"atoms": "O12–H31", "length_ang": 1.058, "bond_order": 0.59}, {"atoms": "O13–H31", "length_ang": 1.446, "bond_order": 0.24}]}, {"point": "the products' complex", "molecules": "Si₄H₉OF + C₂H₄O₂ + 3 H₂O", "free_energy_at_25_C_kJ_per_mol": {"ωB97M-V": -502.5, "PBE0-D3(BJ)": -470.9, "r²SCAN-D4": -480.6, "LC-ωPBE-D3(BJ)": -492.3, "ωB97M-V in C-PCM": -498.2}, "energy_without_thermal_terms_by_ωB97M-V_kJ_per_mol": -566.8, "centre": "Si2", "centre's_charge": 1.1, "centre's_neighbours": [{"atoms": "Si2–Si5", "group": "SiH₃(O), which leaves", "length_ang": 3.129, "bond_order": 0, "charge": 1.01}, {"atoms": "Si2–F1", "group": "F", "length_ang": 1.653, "bond_order": 0.58, "charge": -0.6, "hydrogen_bonds_accepted": 0}, {"atoms": "Si2–Si3", "group": "SiH₃", "length_ang": 2.354, "bond_order": 0.93, "charge": 0.34}, {"atoms": "Si2–Si4", "group": "SiH₃", "length_ang": 2.354, "bond_order": 0.94, "charge": 0.36}, {"atoms": "Si2–O6", "group": "O(Si)", "length_ang": 1.641, "bond_order": 0.75, "charge": -1.0, "hydrogen_bonds_accepted": 0}]}], "barrier": {"at_25_C_kJ_per_mol": {"ωB97M-V": 79.2, "PBE0-D3(BJ)": 68.9, "r²SCAN-D4": 38.3, "LC-ωPBE-D3(BJ)": 97.7, "ωB97M-V in C-PCM": 94.8}, "range_over_the_methods_kJ_per_mol": 59.4, "that_range_as_percent_of_ωB97M-V's_barrier": 75, "by_ωB97M-V_it_runs": "from the separate reactants to saddle 2", "its_parts_by_ωB97M-V_kJ_per_mol": {"energy_in_a_vacuum": 79.5, "the_continuum": -54.9, "zero_point_energy": -0.5, "thermal_enthalpy": -0.7, "minus_T_times_entropy": 55.7}, "the_same_rise_by_the_structures'_B3LYP-D4_kJ_per_mol": 66.8}, "rates": [{"celsius": 25, "barrier_by_ωB97M-V_kJ_per_mol": 79.2, "log10_of_the_rate_per_second_with_1_mol_per_L_of_etchant": {"ωB97M-V": -1.1, "PBE0-D3(BJ)": 0.7, "r²SCAN-D4": 6.1, "LC-ωPBE-D3(BJ)": -4.3, "ωB97M-V in C-PCM": -3.8}, "log10_of_the_dilute_rate_constant_from_the_separate_reactants_by_ωB97M-V_L_per_mol_s": -1.1}, {"celsius": 80, "barrier_by_ωB97M-V_kJ_per_mol": 90.0, "log10_of_the_rate_per_second_with_1_mol_per_L_of_etchant": {"ωB97M-V": -0.4, "PBE0-D3(BJ)": 1.1, "r²SCAN-D4": 5.6, "LC-ωPBE-D3(BJ)": -3.2, "ωB97M-V in C-PCM": -2.8}}], "net_reaction": {"about": "That bond's reaction with the neutral reagent, between separate molecules in the continuum with no explicit water, each at 1 mol/L but for water, which is pure. The path's own products may differ from these, as by taking up water. Against eight measured equilibria, ωB97M-V's net reactions are 28 kJ/mol (109%) too favourable for the four in which HF replaces a borate's OH, and 6 (47%) off on average for the rest.", "smiles": "CC(=O)OO + F[Si]([SiH3])([SiH3])[SiH3] >> CC(=O)O + F[Si]([SiH3])([SiH3])O[SiH3]", "free_energy_at_25_C_kJ_per_mol": {"ωB97M-V": -521.2, "PBE0-D3(BJ)": -491.4, "r²SCAN-D4": -498.6, "LC-ωPBE-D3(BJ)": -510.9, "CCSD(T)": -527.3, "ωB97M-V in C-PCM": -521.4}, "energy_without_thermal_terms_by_ωB97M-V_kJ_per_mol": -528.0}, "starts_in_the_search": 6052, "series": ["Si–SiH₃, with F or SiH₃ on the centre, in which what changes is the number of SiH₃ groups on the centre", "MF with three M′H₃ groups, one of which leaves, in which what changes is the elements M and M′", "Si(SiH₃)₂F–SiH₃ with each etchant"], "structures_ang": {"the separate cluster": ["F -0.665 1.652 -1.387", "Si -0.177 0.442 -0.370", "Si -0.262 -1.583 -1.567", "Si 2.020 0.928 0.317", "Si -1.659 0.408 1.457", "H 0.639 -1.534 -2.748", "H 0.185 -2.668 -0.656", "H -1.647 -1.870 -2.024", "H 2.937 0.975 -0.852", "H 2.462 -0.149 1.241", "H 2.073 2.232 1.028", "H -1.228 -0.676 2.378", "H -1.630 1.705 2.182", "H -3.047 0.138 1.001"], "the reactants' complex": ["F -2.829 1.452 -2.812", "Si -1.796 0.788 -1.682", "Si -0.818 -1.032 -2.822", "Si -3.193 0.196 0.118", "Si -0.258 2.503 -1.184", "O -0.062 -0.193 0.284", "O -0.107 -1.618 0.359", "C 1.117 -2.195 0.298", "C 0.982 -3.685 0.244", "O 2.155 -1.569 0.266", "O -0.152 0.551 2.729", "O 1.978 2.201 2.711", "O 3.090 1.065 0.486", "H -1.511 -2.310 -2.514", "H 0.620 -1.175 -2.486", "H -0.937 -0.779 -4.284", "H -4.610 0.453 -0.259", "H -2.879 1.001 1.326", "H -3.057 -1.244 0.455", "H -0.169 2.732 0.280", "H 1.099 2.173 -1.695", "H -0.704 3.767 -1.832", "H -0.116 0.092 1.271", "H 1.800 -4.140 0.818", "H 1.081 -3.990 -0.811", "H 0.007 -4.021 0.620", "H 0.589 1.214 2.795", "H -0.969 1.054 2.878", "H 2.401 1.852 1.885", "H 1.726 3.113 2.499", "H 2.653 0.193 0.379", "H 2.867 1.554 -0.321"], "saddle 1": ["F 1.330 -3.360 -1.039", "Si 0.753 -1.800 -0.439", "Si 2.876 -0.837 -0.769", "Si 0.201 -2.784 1.625", "Si -0.875 -1.555 -2.134", "O 0.019 -0.051 0.140", "O 0.805 0.459 1.238", "C 1.018 1.781 1.176", "C 1.888 2.237 2.309", "O 0.568 2.504 0.305", "O -1.109 2.425 -1.877", "O -2.397 0.299 0.999", "O -3.324 1.589 -0.819", "H 3.463 -1.329 -2.047", "H 3.824 -1.234 0.312", "H 2.874 0.650 -0.829", "H -0.555 -1.899 2.552", "H 1.427 -3.237 2.343", "H -0.629 -4.003 1.404", "H -2.241 -1.302 -1.600", "H -0.548 -0.414 -3.038", "H -0.949 -2.778 -2.979", "H -1.447 0.098 0.690", "H 2.059 1.441 3.044", "H 1.418 3.108 2.787", "H 2.853 2.558 1.884", "H -0.795 1.808 -2.556", "H -0.471 2.337 -1.131", "H -2.844 -0.558 1.101", "H -2.909 0.916 0.091", "H -3.792 1.010 -1.445", "H -2.490 1.923 -1.301"], "intermediate 1": ["F 1.185 -3.343 -1.177", "Si 0.664 -1.788 -0.499", "Si 0.122 -2.849 1.531", "Si 2.819 -0.906 -0.848", "Si -0.987 -1.443 -2.156", "O 0.006 -0.060 0.147", "O 0.807 0.364 1.273", "C 1.080 1.673 1.275", "C 1.963 2.037 2.430", "O 0.673 2.458 0.435", "O -0.927 2.462 -1.756", "O -2.460 0.392 1.045", "O -3.177 1.813 -0.874", "H 1.351 -3.327 2.229", "H -0.708 -4.061 1.273", "H -0.629 -1.997 2.493", "H 3.314 -1.292 -2.201", "H 3.796 -1.465 0.130", "H 2.906 0.577 -0.758", "H -2.337 -1.167 -1.595", "H -0.642 -0.285 -3.031", "H -1.110 -2.634 -3.041", "H -1.538 0.143 0.750", "H 2.060 1.214 3.149", "H 1.555 2.932 2.921", "H 2.957 2.288 2.027", "H -0.317 2.338 -0.986", "H -0.632 1.825 -2.427", "H -2.947 -0.444 1.126", "H -2.947 1.178 -0.054", "H -3.656 1.282 -1.535", "H -2.245 2.086 -1.295"], "saddle 2": ["F 3.111 -2.234 0.009", "Si 1.545 -1.463 0.109", "Si 0.654 -2.699 -1.688", "Si 1.220 -2.228 2.311", "Si 2.553 0.695 -0.470", "O 0.316 -0.146 0.107", "O -1.248 -0.618 0.368", "C -2.043 -0.312 -0.627", "C -3.428 -0.885 -0.446", "O -1.720 0.340 -1.619", "O -0.487 2.743 -1.719", "O -0.526 3.648 0.612", "O -0.125 1.669 2.089", "H 1.045 -2.078 -2.987", "H 1.171 -4.096 -1.699", "H -0.832 -2.774 -1.675", "H 1.376 -3.709 2.392", "H 2.254 -1.642 3.213", "H -0.109 -1.883 2.883", "H 4.026 0.462 -0.509", "H 2.143 1.128 -1.832", "H 2.323 1.824 0.466", "H 0.105 0.961 1.434", "H -3.508 -1.767 -1.102", "H -4.169 -0.142 -0.771", "H -3.617 -1.193 0.590", "H -0.839 1.818 -1.687", "H 0.422 2.669 -2.051", "H -0.505 3.275 -0.379", "H -1.415 4.005 0.782", "H -0.363 2.836 1.270", "H 0.673 1.796 2.627"], "the products' complex": ["F 1.939 -3.055 0.111", "Si 0.781 -1.943 0.505", "Si -1.239 -3.152 0.518", "Si 1.615 -1.062 2.522", "Si 0.604 -0.677 -2.352", "O 0.838 -0.859 -0.726", "O 0.368 1.976 1.042", "C 1.083 2.191 0.063", "C 2.582 2.178 0.113", "O 0.592 2.436 -1.136", "O -1.980 2.626 -1.403", "O -1.419 -0.127 1.130", "O -3.186 0.251 -0.890", "H -0.979 -4.603 0.303", "H -2.120 -2.674 -0.579", "H -1.942 -2.998 1.816", "H 2.049 -2.222 3.349", "H 0.613 -0.290 3.294", "H 2.802 -0.211 2.257", "H 0.536 -2.018 -2.986", "H -0.663 0.042 -2.600", "H 1.745 0.080 -2.912", "H -0.871 0.688 1.103", "H 2.933 2.196 1.151", "H 2.994 3.024 -0.454", "H 2.932 1.250 -0.369", "H -2.375 3.252 -0.776", "H -0.427 2.471 -1.153", "H -1.779 -0.164 2.029", "H -2.984 -0.400 -1.579", "H -2.459 1.768 -1.252", "H -2.583 0.022 -0.138"]}, "run_times": ["search by a learned potential (OrbMol-v2) plus a model of solvation (32 atoms): 1,094 s on 32 vCPUs (AMD EPYC).", "convergence of saddles, with the descents to their ends, by B3LYP-D4 in C-PCM water, in PySCF, 3 runs (32 atoms): 995 to 7,530 s each on 16 vCPUs (AMD EPYC, Intel Xeon).", "relaxation of the lowest candidates by B3LYP-D4 in C-PCM water, in PySCF, 3 runs (32 atoms): 548 to 668 s each on 16 vCPUs (AMD EPYC, Intel Xeon).", "vibrations by B3LYP-D4 in C-PCM water, in PySCF, 5 runs (32 atoms): 961 to 1,783 s each on 32 vCPUs (AMD EPYC, Intel Xeon).", "search by a learned potential (OrbMol-v2) plus a model of solvation, 3 runs (14 to 18 atoms): 19 to 634 s each on 16 vCPUs (AMD EPYC).", "relaxation of the lowest candidates by B3LYP-D4 in C-PCM water, in PySCF, 5 runs (8 to 18 atoms): 28 to 246 s each on 4 vCPUs (AMD EPYC).", "vibrations by B3LYP-D4 in C-PCM water, in PySCF, 3 runs (14 to 18 atoms): 118 to 214 s each on 16 vCPUs (AMD EPYC).", "search by a learned potential (OrbMol-v2) plus a model of solvation, 2 runs (8 to 9 atoms): 22 to 279 s each on 4 vCPUs (AMD EPYC).", "vibrations by B3LYP-D4 in C-PCM water, in PySCF, 2 runs (8 to 9 atoms): 50 to 58 s each on 4 vCPUs (AMD EPYC).", "def2-TZVPD single points in PySCF, in four functionals in SMD water, and in ωB97M-V also in C-PCM and a vacuum, 5 runs (32 atoms): 898 to 1,245 s each on 8 vCPUs (AMD EPYC, Intel Xeon).", "def2-TZVPD single points in PySCF, in four functionals in SMD water, and in ωB97M-V also in C-PCM and a vacuum, 5 runs (8 to 18 atoms): 44 to 325 s each on 4 vCPUs (AMD EPYC)."]}